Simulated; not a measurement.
{"formula": "Ca5Al2Si3O14", "space_group": "C2/c", "property": "electronic permittivity and Born charges", "method": {"name": "HSE06 perturbation theory, with the ions held, on the structure from r²SCAN", "program": "dft", "known_error": "In our tests of HSE06 on 19 crystals without moments, the electronic permittivity was typically 2% from the measured one, and at worst 35% too low."}, "notes": ["The indices and the reflectance, at normal incidence, hold well below the gap and above the vibrations, and the polarisability is by Clausius and Mossotti's relation. A single permittivity is a mean over directions, and the single index and the reflectance follow from the mean electronic permittivity. The principal indices are listed lowest first, and the birefringence is their spread.", "Tensors have x along a and y in the plane of a and b, and a Born tensor is that of the atom at its site's listed position, with a row for each direction of the field. An element's sites are numbered in the structure's order.", "The structure's stability wasn't tested in HSE06.", "The remaining notes are on the crystal's structure and ground state.", "The gap in r²SCAN is typically 20 to 30% too narrow, by our tests."], "values": {"electronic_permittivity": 3.17, "refractive_index": 1.78, "principal_refractive_indices": [1.775, 1.777, 1.789], "birefringence": 0.015, "reflectance_below_the_gap": 0.079, "electronic_polarisability_Å3_per_formula_unit": 25.0, "electronic_permittivity_tensor": [[3.16, 0, -0.01], [0, 3.15, 0], [-0.01, 0, 3.2]], "born_charges_e": [{"site": "Ca1", "mean": 2.53, "tensor": [[2.45, 0, 0], [0, 2.5, 0], [-0.01, 0, 2.64]]}, {"site": "Ca2", "mean": 2.47, "tensor": [[2.58, 0, -0.02], [0, 2.54, 0], [-0.03, -0.01, 2.3]]}, {"site": "Ca3", "mean": 2.47, "tensor": [[2.35, 0.01, -0.01], [-0.01, 2.33, 0.06], [0, 0.09, 2.73]]}, {"site": "Al", "mean": 3.19, "tensor": [[3.22, 0.03, -0.01], [-0.05, 3.2, 0], [0, 0.05, 3.17]]}, {"site": "Si1", "mean": 3.79, "tensor": [[3.86, -0.01, 0.01], [-0.03, 3.83, 0.01], [0, -0.04, 3.68]]}, {"site": "Si2", "mean": 3.14, "tensor": [[3.09, 0.1, -0.01], [0.1, 3.07, -0.06], [-0.01, -0.08, 3.26]]}, {"site": "O1", "mean": -2.04, "tensor": [[-1.93, -0.36, -0.23], [-0.37, -2.19, -0.38], [-0.24, -0.37, -1.99]]}, {"site": "O2", "mean": -2.02, "tensor": [[-1.85, -0.33, -0.19], [-0.33, -2.35, -0.35], [-0.17, -0.33, -1.85]]}, {"site": "O3", "mean": -2.15, "tensor": [[-2.51, -0.01, 0.34], [-0.02, -1.84, -0.01], [0.35, 0.01, -2.09]]}, {"site": "O4", "mean": -2.14, "tensor": [[-2.03, 0.3, -0.17], [0.3, -2.3, 0.3], [-0.15, 0.31, -2.1]]}, {"site": "O5", "mean": -1.93, "tensor": [[-1.56, -0.13, 0], [-0.12, -1.6, 0.13], [0, 0.12, -2.63]]}, {"site": "O6", "mean": -2.13, "tensor": [[-2.0, 0.26, -0.16], [0.28, -2.34, 0.3], [-0.18, 0.29, -2.06]]}, {"site": "O7", "mean": -2.03, "tensor": [[-2.51, 0.01, 0.44], [0.01, -1.69, -0.06], [0.43, -0.06, -1.89]]}]}, "structure": {"cell": {"a": 9.044, "b": 5.173, "c": 21.584, "beta": 97.98}, "sites": [["Ca", "4e", 0, 0.1865, 0.25], ["Ca", "8f", 0.096, 0.2501, 0.5403], ["Ca", "8f", 0.2057, 0.2555, 0.861], ["Al", "8f", 0.0518, 0.245, 0.4018], ["Si", "4c", 0.25, 0.25, 0], ["Si", "8f", 0.1428, 0.2622, 0.684], ["O", "8f", 0.0371, 0.0357, 0.6477], ["O", "8f", 0.0626, 0.4652, 0.1605], ["O", "8f", 0.1035, 0.2243, 0.0487], ["O", "8f", 0.135, 0.4726, 0.9485], ["O", "8f", 0.1632, 0.2053, 0.7569], ["O", "8f", 0.1721, 0.0145, 0.4536], ["O", "8f", 0.2, 0.2547, 0.3453]], "relaxed_in": "r²SCAN", "starting_structure": "a calculated one from the Materials Cloud three-dimensional crystals database, as copied in the data set Massive Atomic Diversity"}, "ground_state": {"method": "r²SCAN", "program": "dft", "energy_above_hull_meV_per_atom": 57, "magnetic_order": "none"}, "run_times": {"this_property": ["HSE06 single point (48 atoms, 9 k-points): 28 s on 16 vCPUs (AMD EPYC).", "HSE06 DFPT permittivity and Born charges with their ground state (48 atoms, 9 k-points, further k-points of its own for the field's response): 1.7 min on 32 vCPUs (AMD EPYC).", "Together these used 63 vCPU-minutes."]}}